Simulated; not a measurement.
{"formula": "Nb4CS5", "space_group": "C2/m", "property": "plasma frequency and Fermi velocity", "method": {"name": "r²SCAN", "program": "The DFT code and BoltzTraP2 26.3.1", "known_error": "In our tests on 28 metals, its plasma frequencies missed the measured ones by 13% in the median and were mostly too high, most of all in the magnets Fe and FeSn, at 1.7 and 2.6 times the measured."}, "notes": ["BoltzTraP2 interpolated the bands from 826 irreducible k-points. The sums over the Fermi surface are at 300 K, without spin–orbit coupling. The plasma frequency is Drude's, unscreened. All electrons are taken to have one mean free path λ, which isn't calculated. Correlations that make electrons heavier are left out."], "structure": {"cell": {"a": 15.269, "b": 3.377, "c": 6.933, "beta": 103.23}, "sites": [["Nb", "4i", 0.1424, 0, 0.0746], ["Nb", "4i", 0.4988, 0, 0.2119], ["C", "2a", 0, 0, 0], ["S", "2c", 0, 0, 0.5], ["S", "4i", 0.329, 0, 0.1678], ["S", "4i", 0.3381, 0, 0.6616]], "relaxed_in": "r²SCAN", "starting_structure": "a calculated one from the Alexandria database"}, "values": {"plasma_frequency_eV": 2.69, "rms_fermi_velocity_1e5_m_per_s": 5.01, "resistivity_times_mean_free_path_1e-16_ohm_m2": 35.6, "lowest_plasma_frequency_eV": 0.71, "highest_plasma_frequency_eV": 4.41, "resistivity_times_mean_free_path_along_best_axis_1e-16_ohm_m2": 14.0, "resistivity_times_mean_free_path_along_worst_axis_1e-16_ohm_m2": 362}, "ground_state": {"method": "r²SCAN", "program": "dft", "energy_above_hull_meV_per_atom": 57, "magnetic_order": "none"}, "notes_on_the_results": {"notes": ["The plasma frequency is 4.41 eV along b, 1.33 at 2° from c and 0.71 at 2° from the normal to the bc plane, with a root mean square of 2.69. On their own k-mesh, these sums have 0.19 states per eV and atom at the Fermi level.", "The resistivity times λ is 14.0 × 10⁻¹⁶ Ω m² along b, 98.9 at 2° from c and 362 at 2° from the normal to the bc plane, with a harmonic mean of 35.6."]}, "run_times": {"this_property": ["r²SCAN single point with band energies, 5 runs (10 atoms, 288 k-points): from 9 s (bands at 320 k-points) to 14 s (bands at 826 k-points) on 16 vCPUs (AMD EPYC), summing to 59 s.", "BoltzTraP2, band interpolation and Boltzmann transport, 3 runs (10 atoms, 4 bands): from 4 s (128 irreducible k-points) to 6 s (826 irreducible k-points) on 4 vCPUs (Intel Xeon), summing to 15 s.", "Together these used 17 vCPU-minutes."]}}